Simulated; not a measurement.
{"formula": "Y5TeSe5", "space_group": "C2/m", "property": "electric field gradients and quadrupole couplings", "method": {"name": "r²SCAN+rVV10", "program": "dft", "known_error": "In our tests on 74 crystals, 83 quadrupole couplings of various elements lay typically 10% from the measured ones, and within 25% four times in five, though small ones can be far off."}, "notes": ["The gradients are for atoms at rest. Vzz is the tensor's principal value of largest size. A site's number counts its element's sites in the structure's order.", "Spin–orbit coupling is left out, which can move the gradients at and beside Te. In our tests it moved some heavy elements' by next to nothing, and Bi's in Bi₂Se₃ by over half."], "caution": "Some of these results are doubtful; see the notes after them.", "values": {"sites": {"Y1": {"Vzz_1e21_V_per_m2": -2.33, "asymmetry": 0.35}, "Y2": {"Vzz_1e21_V_per_m2": 1.46, "asymmetry": 0.4}, "Y3": {"Vzz_1e21_V_per_m2": 2.95, "asymmetry": 0.07}, "Te": {"Vzz_1e21_V_per_m2": 1.96, "asymmetry": 0.98}, "Se1": {"Vzz_1e21_V_per_m2": -6.34, "asymmetry": 0.28, "Vzz_axis": "along b"}, "Se2": {"Vzz_1e21_V_per_m2": -2.9, "asymmetry": 0.54, "Vzz_axis": "towards a neighbouring Y"}, "Se3": {"Vzz_1e21_V_per_m2": -3.74, "asymmetry": 0.09, "Vzz_axis": "towards a neighbouring Y"}}}, "structure": {"cell": {"a": 12.906, "b": 5.816, "c": 8.198, "beta": 108.13}, "sites": [["Y", "2a", 0, 0, 0], ["Y", "4i", 0.3308, 0, 0.6521], ["Y", "4i", 0.3338, 0, 0.182], ["Te", "2b", 0, 0.5, 0], ["Se", "2d", 0, 0.5, 0.5], ["Se", "4i", 0.1613, 0, 0.3346], ["Se", "4i", 0.1711, 0, 0.8378]], "relaxed_in": "r²SCAN+rVV10", "starting_structure": "a calculated one from the Alexandria database"}, "ground_state": {"method": "r²SCAN+rVV10", "program": "dft", "energy_above_hull_meV_per_atom": 59, "magnetic_order": "none"}, "notes_on_the_results": {"notes": ["At Se2, a coarser mesh of k-points changes the gradient by 7%.", "By Löwdin's projections, Se1's p orbital along the axis of Vzz holds 1.65 electrons, and the two across it 1.55 each on average; Se2's p orbital along the axis of Vzz holds 1.59 electrons, and the two across it 1.55 each on average; Se3's p orbital along the axis of Vzz holds 1.61 electrons, and the two across it 1.57 each on average. These counts move charge from anions to cations, so they compare only between sites with like neighbours, and to about 0.03 electron. In our tests an imbalance of under 0.2 electron followed the gradient poorly.", "At Y1, Y2, Y3 and Te, a coarser mesh of k-points may change the gradient by up to a quarter, or by 0.04 × 10²¹ V/m² where it is small.", "Where the asymmetry is near 1, Vzz's sign and axis say little."]}, "run_times": {"this_property": ["r²SCAN+rVV10 single point with electric field gradients, 2 runs (11 atoms): 19 s (288 k-points) and 27 s (648 k-points) on 16 vCPUs (AMD EPYC).", "r²SCAN+rVV10 single point (11 atoms, 288 k-points): 21 s on 16 vCPUs (AMD EPYC).", "Together these used 18 vCPU-minutes."]}}